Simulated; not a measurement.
{"formula": "Sr4PtTi3O12", "space_group": "P4/m", "property": "refractive index and optical absorption", "method": {"name": "r²SCAN by independent particles, moved to HSE06's gap, without excitons, local fields, phonons or spin–orbit coupling", "program": "dft", "known_error": "In our tests on 54 crystals with direct gaps over 1.2 eV, it missed the refractive index measured below the gap by 3% on average, while Abbe numbers were about a quarter too high, and absorption near the edge was often only half the measured."}, "notes": ["If p, d or f levels of Pt form a band edge, spin–orbit coupling mixes them, which can brighten a weak or forbidden transition, though not one that parity forbids, and can shrink the spread between polarisations.", "If this gap lies between the filled and the empty d levels of Pt, excitations within that shell can absorb light far below it.", "The onsets share the error of HSE06's gap. We have no test on such crystals, and in our tests on nine compounds of Pd, Pt or Ir without moments, none an oxide, fluoride or chloride, HSE06 missed the measured gap by 0.3 eV on average, either way.", "The remaining notes are on the crystal's structure and ground state.", "In our tests on compounds of Rh, Ir, Pd, Pt or Au with oxygen or a halogen, the gap in r²SCAN was typically 30 to 50% narrower than HSE06's, which may itself be too wide."], "values": {"refractive_index_at_long_wavelengths": 2.29, "electronic_permittivity": 5.23, "refractive_index_at_589_nm": 2.39, "birefringence_at_long_wavelengths": 0.003, "birefringence_at_589_nm": 0.0, "abbe_number": 17, "onset_of_direct_absorption_at_1_per_μm_eV": 3.52, "onset_above_band_gap_eV": 0.81, "onset_of_direct_absorption_at_10_per_μm_eV": 4.19, "direct_absorption_at_589_nm_per_μm": 0, "efficiency_of_an_ideal_solar_cell_0.5_μm_thick_by_direct_absorption_percent": 1.5}, "structure": {"cell": {"a": 5.524, "c": 7.861}, "sites": [["Sr", "4i", 0, 0.5, 0.2533], ["Pt", "1a", 0, 0, 0], ["Ti", "1b", 0, 0, 0.5], ["Ti", "1c", 0.5, 0.5, 0], ["Ti", "1d", 0.5, 0.5, 0.5], ["O", "2g", 0, 0, 0.2536], ["O", "2h", 0.5, 0.5, 0.2508], ["O", "4j", 0.2194, 0.2879, 0], ["O", "4k", 0.2347, 0.7345, 0.5]], "relaxed_in": "r²SCAN", "starting_structure": "a guess, made by putting other elements into another crystal's structure, and relaxing or resizing it with learned potentials"}, "ground_state": {"method": "r²SCAN", "program": "dft", "energy_above_hull_meV_per_atom": 0, "magnetic_order": "none"}, "notes_on_the_results": {"notes": ["Every transition is moved up by 1.25 eV, which makes the least direct gap 2.97 eV, as in HSE06. The band gap in HSE06 is 2.70 eV, and without phonons nothing is absorbed between the two.", "The transition across r²SCAN's least direct gap, at M, is forbidden or nearly so: its Kane energy 2|p|²/m is under 0.01 eV. The first transition at that point whose mean Kane energy is 1 eV or more lies 1.77 eV higher.", "Direct absorption that is under 1 per μm, but can still matter in a thick piece, begins at the least direct gap of 2.97 eV.", "Some polarisation reaches 1 per μm at 3.43 eV, and at 3.85 eV all of them do, a spread of 0.42 eV. By axis, it is first reached at 3.43 eV across c and 3.85 eV along c.", "Up to 10 eV, the mean ε₂, smoothed, has peaks of 7.4 at 4.4 eV, 8.5 at 6.0 eV and 4.7 at 7.4 eV.", "Sunlight (AM1.5G) offers 4.0 mA/cm² above the band gap of 2.70 eV, of which a film 500 nm thick on a mirror, with no reflection at its front, absorbs 0.7 by direct transitions. With only the radiative loss of a perfect absorber with that gap, a film's efficiency would be 1.5%.", "The remaining notes are on the crystal's structure and ground state.", "The crystal's relaxation began in space group P-1 with 20 atoms in the primitive cell, and ended within 0.03 Å of the higher symmetry of space group P4/m."]}, "run_times": {"this_property": ["HSE06 single point with band energies (20 atoms, 64 k-points, bands at 2 k-points): 2.4 min on 16 vCPUs (Intel Xeon).", "r²SCAN single point with independent-particle optics, 2 runs (20 atoms, 64 k-points): 14 s (1 k-point for the optics, 68 empty bands) and 7.4 min (95 empty bands) on 16 vCPUs (AMD EPYC).", "Together these used 2.7 vCPU-hours."]}}